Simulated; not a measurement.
{"formula": "TaNb2C3", "space_group": "C2/m", "property": "orbital make-up of the electronic states", "method": {"name": "r²SCAN, with Löwdin's projections of the states", "program": "our DFT code", "known_error": "In our tests on 61 crystals, our DFT code and VASP agreed within 0.05 eV on a centre and 1 point on a share nine times in ten, but another choice of orbitals often changes a share by 10 to 60% of itself, and typically moves a centre by 0.1 eV, or by 0.3 for an early metal's d and 0.7 for a metal's p."}, "notes": ["Our DFT code projects the states on free atoms' orbitals, made orthogonal by Löwdin's method, and our own script averages over energy, so counts and shares are approximate.", "A shell's centre is the mean energy of the middle 80% of its filled states, over all its element's atoms, and its marks are the means around their 10% and 90% points. Its count includes its share of the bonds, so a formally empty shell has one too.", "Energies are from the Fermi level, and states are counted down to −17 eV. A shell may have gaps between its marks, so its centre is a mean and needn't be a level. Weight in a distant band can pull a mark far out, and the centre too.", "Densities of states are of both spins, and are converged to about 5%, except beside narrow peaks and in dips. Those at the Fermi level are averaged over about 0.1 eV, so beside a steep edge they take in its tail.", "The rest of the states lies in shells that aren't named, such as most elements' outer s, or in no orbital, as between the atoms. Most metals' empty p shells aren't projected on, so their neighbours' counts and shares take in part of that weight.", "These states are calculated without spin–orbit coupling, which would split Ta 5d."], "values": {"filled_shells": {"Ta 5d": {"electrons_per_atom": 3.6, "centre_eV": null, "lower_mark_eV": null, "upper_mark_eV": -1.4}, "Nb 4d": {"electrons_per_atom": 3.9, "centre_eV": null, "lower_mark_eV": null, "upper_mark_eV": -0.9}, "C 2p": {"electrons_per_atom": 3.3, "centre_eV": -4.69, "lower_mark_eV": -6.7, "upper_mark_eV": -1.9}}, "states_at_the_fermi_level_per_eV_per_atom": 0.31, "mean_states_per_eV_per_atom_in_ranges_from_the_fermi_level": {"−1.5 to 0 eV": 0.28, "−0.3 to 0 eV": 0.31, "0 to 0.3 eV": 0.36, "0 to 1.5 eV": 0.44}, "shares_at_the_fermi_level_percent": {"Nb 4d": 54, "C 2p": 23, "Ta 5d": 19, "the rest": 4}, "states_at_the_fermi_level_per_eV_per_atom_of_its_element": {"Ta 5d": 0.35, "Nb 4d": 0.51, "C 2p": 0.14}}, "structure": {"cell": {"a": 5.48, "b": 9.494, "c": 5.483, "beta": 109.47}, "sites": [["Ta", "4g", 0, 0.3339, 0], ["Nb", "2a", 0, 0, 0], ["Nb", "2d", 0, 0.5, 0.5], ["Nb", "4h", 0, 0.1653, 0.5], ["C", "4i", 0.2535, 0, 0.753], ["C", "8j", 0.2498, 0.3318, 0.7531]], "relaxed_in": "r²SCAN", "starting_structure": "a calculated one from the Alexandria database"}, "ground_state": {"method": "r²SCAN", "program": "our DFT code", "energy_above_hull_meV_per_atom": 13, "magnetic_order": "none"}, "notes_on_the_results": {"notes": ["Part of Ta 5d lies far down, among the s bands, which pull its lower mark down to −11.1 eV, and can pull its centre too, which comes out at −5.16 eV, so neither is given as a value.", "Part of Nb 4d lies far down, among the s bands, which pull its lower mark down to −10.4 eV, and can pull its centre too, which comes out at −4.70 eV, so neither is given as a value.", "Within 1.5 eV of the Fermi level the density of states, per eV and atom and averaged over about 0.1 eV, is highest (0.56) at +1.30 eV. Within 1.5 eV of the Fermi level it is lowest (0.22) at the lower end of that range.", "The remaining notes are on the crystal's structure and ground state.", "Another structure of this formula, one from our own calculations in space group P6_3/mcm, lies 7 meV per atom below the crystal."]}, "run_times": {"this_property": ["Our DFT code, r²SCAN single point with density of states (12 atoms, 448 k-points, 2,925-point k-mesh for the density of states): 35 s on 16 vCPUs (AMD EPYC)."]}}